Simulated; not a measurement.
{"formula": "TlGdSe4", "space_group": "P4/nbm", "property": "electric field gradients and quadrupole couplings", "method": {"name": "r²SCAN+rVV10", "program": "dft", "known_error": "In our tests on 74 crystals, none a known magnet or with a U, 83 quadrupole couplings lay typically 10% from the measured ones, but small ones can be far off, and in four salts with nearly degenerate d orbitals Fe's Mössbauer splittings were mostly 1.6 to 3 times too large."}, "notes": ["The gradients are for atoms at rest. Vzz is the tensor's principal value of largest size. A coupling is the size of eQVzz/h, for the isotope's tabulated quadrupole moment Q (Stone, IAEA, INDC(NDS)-0833, 2021).", "Spin–orbit coupling is left out, which can move the gradients at and beside Tl and Gd. In our tests it moved some heavy elements' by next to nothing, and Bi's in Bi₂Se₃ by over half.", "The gradient at Gd is less sure than the known error says: in our tests on three metals, Gd's was 0.4 to 1.6 times the measured one.", "We haven't compared a gradient at Tl with measurement, so the known error doesn't cover it.", "The gradients are those of the magnetic state, whose order, uneven filling of the orbitals or slight distortion can give a site a gradient or an asymmetry that the structure's symmetry forbids. Where it makes a site's atoms differ, the largest is given. An NQR line leaves out the hyperfine field of that order, which would split it.", "The remaining notes are on the crystal's structure and ground state.", "Without spin–orbit coupling, a narrow gap in r²SCAN+rVV10 of a compound of Sb, Te, Hg or Tl can be too wide as well as too narrow.", "r²SCAN+rVV10 can choose the wrong magnetic order, or give one to a crystal that really has none."], "values": {"sites": {"Tl": {"Vzz_1e21_V_per_m2": -4.39, "asymmetry": 0.0}, "Gd": {"Vzz_1e21_V_per_m2": 3.16, "asymmetry": 0.0, "Vzz_axis": "along c", "isotope": "155Gd", "quadrupole_coupling_size_MHz": 97.0, "highest_NQR_line_MHz": 48.5}, "Se": {"Vzz_1e21_V_per_m2": 52.7, "asymmetry": 0.05}}}, "structure": {"origin_choice": 2, "cell": {"a": 6.256, "c": 8.21}, "sites": [["Tl", "2a", 0.25, 0.25, 0], ["Gd", "2b", 0.25, 0.25, 0.5], ["Se", "8m", 0.1148, 0.8852, 0.2883]], "relaxed_in": "r²SCAN+rVV10", "starting_structure": "a calculated one, made by putting other elements into a structure from the Materials Project or the Crystallography Open Database and relaxing it with the learned potential PET-OMat"}, "ground_state": {"method": "r²SCAN+rVV10", "program": "dft", "energy_above_hull_meV_per_atom": 0, "magnetic_order": "antiferromagnetic"}, "run_times": {"this_property": ["r²SCAN+rVV10 single point with electric field gradients (24 atoms, 72 k-points, spin-polarised): 1.9 min on 16 vCPUs (Intel Xeon)."]}}